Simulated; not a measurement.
{"formula": "LiAsTeO6", "space_group": "P-31c", "property": "orbital make-up of the electronic states", "method": {"name": "r²SCAN, with Löwdin's projections of the states", "program": "our DFT code", "known_error": "In our tests on 61 crystals, our DFT code and VASP agreed within 0.05 eV on a centre and 1 point on a share nine times in ten, but another choice of orbitals often changes a share by 10 to 60% of itself, and typically moves a centre by 0.1 eV, or by 0.3 for an early metal's d and 0.7 for a metal's p."}, "notes": ["Our DFT code projects the states on free atoms' orbitals, made orthogonal by Löwdin's method, and our own script averages over energy, so counts and shares are approximate.", "A shell's centre is the mean energy of the middle 80% of its filled states, over all its element's atoms, and its marks are the means around their 10% and 90% points. Its count includes its share of the bonds, so a formally empty shell has one too.", "What a shell has below the lowest energy that is counted, as in the 2s bands of N, O and F, is left out, so its count can be short.", "Energies are from the valence-band top, and states are counted down to −12 eV, or −17 for As 4s and Te 5s. A shell may have gaps between its marks, so its centre is a mean and needn't be a level. Weight in a distant band can pull a mark far out, and the centre too.", "The shares of the highest filled and the lowest empty state are means over any states that are degenerate with them. Those within 0.3 eV can differ, since a flatter band nearby can outweigh that state.", "The rest of the states lies in shells that aren't named, such as most elements' outer s, or in no orbital, as between the atoms. Most metals' empty p shells aren't projected on, so their neighbours' counts and shares take in part of that weight.", "These states are calculated without spin–orbit coupling, which would split Te 5p.", "The remaining notes are on the crystal's structure and ground state.", "The gap in r²SCAN is typically 20 to 30% too narrow, by our tests."], "values": {"filled_shells": {"As 4s": {"electrons_per_atom": 0.7, "centre_eV": -9.28, "lower_mark_eV": -11.1, "upper_mark_eV": -7.4}, "As 4p": {"electrons_per_atom": 1.2, "centre_eV": -5.12, "lower_mark_eV": -6.5, "upper_mark_eV": -3.3}, "Te 5s": {"electrons_per_atom": 0.8, "centre_eV": -9.47, "lower_mark_eV": -11.1, "upper_mark_eV": -7.4}, "Te 5p": {"electrons_per_atom": 1.3, "centre_eV": -5.1, "lower_mark_eV": -6.5, "upper_mark_eV": -3.0}, "O 2p": {"electrons_per_atom": 4.9, "centre_eV": -2.28, "lower_mark_eV": -6.2, "upper_mark_eV": -0.4}}, "shares_within_0.3_eV_of_the_valence_band_top_percent": {"O 2p": 98, "the rest": 2}, "shares_within_0.3_eV_of_the_conduction_band_bottom_percent": {"O 2p": 36, "Te 5s": 21, "As 4s": 11, "the rest": 32}, "shares_of_the_highest_filled_state_percent": {"O 2p": 99, "the rest": 1}, "shares_of_the_lowest_empty_state_percent": {"O 2p": 33, "Te 5s": 20, "As 4s": 11, "the rest": 36}}, "structure": {"cell": {"a": 4.957, "c": 9.433}, "sites": [["Li", "2b", 0, 0, 0], ["As", "2c", "1/3", "2/3", 0.25], ["Te", "2d", "2/3", "1/3", 0.25], ["O", "12i", 0.0137, 0.3744, 0.1395]], "relaxed_in": "r²SCAN", "starting_structure": "a calculated one from the Alexandria database"}, "ground_state": {"method": "r²SCAN", "program": "our DFT code", "energy_above_hull_meV_per_atom": 0, "magnetic_order": "none"}, "run_times": {"this_property": ["Our DFT code, r²SCAN single point with density of states (18 atoms, 108 k-points, 1,014-point k-mesh for the density of states): 14 s on 16 vCPUs (Intel Xeon)."]}}